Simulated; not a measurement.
{"formula": "ZrGaAl", "space_group": "Pnma", "property": "electric field gradients and quadrupole couplings", "method": {"name": "r²SCAN", "program": "dft", "known_error": "In our tests on 74 crystals, 83 quadrupole couplings of various elements lay typically 10% from the measured ones, and within 25% four times in five, though small ones can be far off."}, "notes": ["The gradients are for atoms at rest. Vzz is the tensor's principal value of largest size. A coupling is the size of eQVzz/h, for the isotope's tabulated quadrupole moment Q (Stone, IAEA, INDC(NDS)-0833, 2021)."], "caution": "Some of these results are doubtful; see the notes after them.", "values": {"sites": {"Zr": {"Vzz_1e21_V_per_m2": -3.33, "asymmetry": 0.51, "isotope": "91Zr", "quadrupole_coupling_size_MHz": 14.2, "highest_NQR_line_MHz": 4.06}, "Ga": {"Vzz_1e21_V_per_m2": 6.37, "asymmetry": 0.08, "isotope": "69Ga", "quadrupole_coupling_size_MHz": 26.3, "highest_NQR_line_MHz": 13.2}, "Al": {"Vzz_1e21_V_per_m2": 1.34, "asymmetry": 0.37, "Vzz_axis": "at 67° to its shortest bond (to Ga)", "isotope": "27Al", "quadrupole_coupling_size_MHz": 4.74, "highest_NQR_line_MHz": 1.39}}}, "structure": {"cell": {"a": 6.653, "b": 4.015, "c": 7.911}, "sites": [["Zr", "4c", 0.0114, 0.25, 0.1774], ["Ga", "4c", 0.2811, 0.25, 0.8875], ["Al", "4c", 0.1755, 0.25, 0.5768]], "relaxed_in": "r²SCAN", "starting_structure": "a guess, made by putting other elements into another crystal's structure, and relaxing or resizing it with learned potentials"}, "ground_state": {"method": "r²SCAN", "program": "dft", "energy_above_hull_meV_per_atom": 0, "magnetic_order": "none"}, "notes_on_the_results": {"notes": ["By Löwdin's projections, Al's p orbital along the axis of Vzz holds 0.69 electrons, and the two across it 0.76 each on average. These counts move charge from anions to cations, so they compare only between sites with like neighbours, and to about 0.03 electron. In our tests an imbalance of under 0.2 electron followed the gradient poorly.", "At Zr and Ga, a coarser mesh of k-points may change the gradient by up to a quarter, or by 0.04 × 10²¹ V/m² where it is small."]}, "run_times": {"this_property": ["r²SCAN single point with electric field gradients (12 atoms, 896 k-points): 13 s on 16 vCPUs (AMD EPYC).", "r²SCAN single point with electric field gradients (12 atoms, 420 k-points): 22 s on 4 vCPUs (AMD EPYC).", "r²SCAN single point (12 atoms, 420 k-points): 34 s on 4 vCPUs (AMD EPYC).", "Together these used 7.2 vCPU-minutes."]}}